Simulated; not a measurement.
{"formula": "SrCuGaAl", "space_group": "R3m", "property": "optical response and colour of a metal", "method": {"name": "r²SCAN", "program": "dft", "known_error": "In our tests on 21 metals, its reflectance near 633 nm missed the measured one by 4 percentage points in the median, but by 19 to 28 in copper, TiN and AuAl₂, and in an earlier test by 38 in VN."}, "notes": ["The spectrum is that of independent particles, without local fields or spin–orbit coupling. The free electrons' damping isn't calculated, but taken as 0.1 eV. The transitions between bands are smeared by 0.1 eV, and their lifetimes, which would smooth peaks and dips, are left out.", "A reflectance is a flat surface's at normal incidence, and the colour is that of its mirror reflection in daylight. They and ε are means over polarisations. The film is free-standing and has that mean ε, and the sunlight is AM1.5G. The sphere is far smaller than the wavelength, and a value for a range is a mean over photon energy. The dip is the lowest clear local minimum from 390 to 750 nm, and its place is only rough.", "r²SCAN puts the filled d bands of Cu too high, so any transitions from them begin too low, in a true metal by some tenths of an eV.", "The lowest plasmon is taken as the first energy at which ε₁ rises through zero with an ε₂ under 2, or under 5 if that zero is sharp. The strongest peak of energy loss can lie far higher. Over 8 eV ε₁ often grazes zero, so the plasmon can be many eV wide, and another zero could have counted. Its energy hasn't been tested against measurement."], "values": {"unscreened_plasma_energy_of_free_electrons_eV": 4.85, "least_unscreened_plasma_energy_over_polarisations_eV": 4.09, "polarisation_of_plasmon_and_onset": "across c", "lowest_plasmon_eV": 12.14, "interband_onset_eV": null, "reflectance_percent": {"450 nm": 48, "550 nm": 42, "633 nm": 47, "650 nm": 48}, "permittivity_at_633_nm": {"ε1": -2.4, "ε2": 11}, "dip_in_reflectance": {"wavelength_nm": 560, "reflectance_percent": 41}, "interband_ε2": {"0.5 eV": 24, "0.75 eV": 15, "1 eV": 21, "1.25 eV": 34, "1.5 eV": 18, "2 eV": 11, "3 eV": 9.3, "5 eV": 5.8}, "plasmonic_quality_−ε1/ε2_at_633_nm": 0.22, "colour_CIELAB": {"L*": 72, "a*": 2, "b*": -4, "C*": 5}, "sunlight_absorbed_by_an_opaque_piece_percent": 43, "daylight_through_a_10_nm_film_percent": 35, "width_of_hyperbolic_range_eV": 0.0, "absorption_of_a_small_sphere_in_water_um2_per_um3": {"400 to 700 nm": 20, "700 to 1350 nm": 7.6}, "mean_interband_ε2_from_800_to_2500_nm": 22}, "structure": {"cell": {"a": 4.257, "c": 16.995}, "sites": [["Sr", "3a", 0, 0, 0], ["Cu", "3a", 0, 0, 0.1867], ["Ga", "3a", 0, 0, 0.7964], ["Al", "3a", 0, 0, 0.5231]], "relaxed_in": "r²SCAN", "starting_structure": "a calculated one from the Alexandria database"}, "ground_state": {"method": "r²SCAN", "program": "dft", "energy_above_hull_meV_per_atom": 92, "magnetic_order": "none"}, "notes_on_the_results": {"notes": ["The free electrons' plasma energy is 4.85 eV (5.2 across c and 4.1 along c). The plasmon is given for light polarised across c, where the crystal conducts best. That polarisation's ε₁ first rises through zero at 1.04 eV, but with an ε₂ of 31 that is too damped to count as a plasmon. The lowest zero that is sharp, or has little loss, is the plasmon at 12.14 eV.", "Up to 8 eV, the mean ε₂ of the transitions between bands has local peaks of 34 at 1.2 eV and 15 at 2.4 eV. For light polarised across c, the ε₂ of the transitions between bands is already over 1 at 0.3 eV, the lowest energy that is looked at, so no onset is given. A clear window, in which it stays under 1 just above the plasmon, is looked for only where the plasmon lies under 5 eV.", "At 633 nm, by axis, ε is −3.8 + 13i across c and 0.38 + 6.2i along c. Depending on the polarisation, it reflects 54% across c and 33% along c, a contrast of 21 points.", "Between 0.5 and 5 eV, a small sphere of it in water absorbs with its most prominent peak at 2.04 eV, where its cross-section for each volume is 19 μm² per μm³ and ε is 0.73 + 5.7i for the polarisation that absorbs most. By 5 eV that cross-section has risen further, to 99. The sphere's plasmon needs ε₁ near −3.5 and a small ε₂.", "From 1.88 eV to 4.85 eV, ε₁ is negative for one polarisation and positive for another, and that is the widest of several such stretches. But to count as hyperbolic it has to be larger in size than ε₂ in both, and no such range is 0.05 eV wide. Within that stretch it comes nearest at 2.64 eV, where ε is −8.4 + 11i across c and 5.0 + 6.3i along c."]}, "run_times": {"this_property": ["r²SCAN single point with independent-particle optics (4 atoms, 700 k-points, 175-point k-mesh for the optics, 54 bands, k·p interpolation between the k-points): 38 s on 4 vCPUs (AMD EPYC)."]}}